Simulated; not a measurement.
{"material": "amorphous La₅₅Y₁₇Ba₁₄Si₁₄ oxynitride with 44% N", "family": "amorphous high-κ oxides", "design": {"base": "La", "second": "Si", "second_percent": 14, "third": "Ba", "third_percent": 14, "fourth": "Y", "fourth_percent": 17, "nitrogen": 44}, "nominal_atomic_percent": {"Ba": 6.28, "La": 24.67, "N": 24.26, "O": 30.88, "Si": 6.28, "Y": 7.62}, "method": "One cell of this glass, which learned potentials quenched from the melt and DFT then relaxed. One cell's values scatter about the glass's. Springs kept the hot anions from pairing. So fast a quench leaves more disorder than a real glass has, and the composition may really crystallise or unmix. VASP then calculated the cells in r²SCAN+rVV10 at one k-point, without spin. A cell counts as relaxed if no force is over 0.15 eV/Å. A learned potential proposes how the ions follow a strain or a field, and directions in which it slides are pinned. That can leave one cell's modulus a fifth too high. The moduli are Voigt's averages, an upper bound. Neighbours are counted within 1.32 times the cation's usual distance to its three nearest anions, and their means are over the cations. The mean bond length averages each kind of bond's median. The formation energy is from the elements' crystals and molecules, whose runs had their own cutoff and k-meshes, with no correction. The electrons' responses are plain r²SCAN's. The spectrum is of independent electrons on a finer mesh, with the empty bands raised by HSE06's shift. Tauc's line is fitted where α is 30,000 to 200,000 per cm, and no gap is given where it ends well below the cells' lowest transitions. The index is at 633 nm, from ε∞ in a finite field, with that spectrum's dispersion.", "check_against_measurements": {"summary": "Against measurements on dense films and bulk glasses of oxides and oxynitrides, this method's mean error, and its root-mean-square error in a change, were: density 1% low and 5% (45 cases); Young's modulus 18% low and 21% (29 cases); index 1% high and 3% (34 cases); dielectric constant κ 3% low and 37% (76 cases); Tauc gap 13% low and 23% (31 cases, and 1 with no value). Over amorphous materials of all sorts, they were 1% high and 2% for 50 bond lengths, and 1% high and 13% for 53 coordination numbers. No formation energy or thermal conductivity was compared.", "properties": {"density": {"bar": "met", "least_change_taken_as_resolved": "12%"}, "Young's modulus": {"bar": "missed, with an error in a change of 21% (23% among films), against a bar of 11% and 64% for predicting no change", "least_change_taken_as_resolved": "26%"}, "refractive index": {"bar": "missed, with an error in a change of 4.1% among films, against a bar of 3.5% and 19% for predicting no change", "least_change_taken_as_resolved": "7%"}, "dielectric constant κ": {"bar": "missed, with an error in a change of 37% (45% among films), against a bar of 15% and 90% for predicting no change", "least_change_taken_as_resolved": "57%"}, "Tauc gap": {"bar": "missed, with an error in a change of 23%, against a bar of 9% and 39% for predicting no change", "least_change_taken_as_resolved": "26%"}, "mean bond length": {"bar": "missed, with an error in a change of 2.7% among films, against a bar of 2% and 22% for predicting no change", "least_change_taken_as_resolved": "4%"}, "mean coordination number": {"bar": "missed, with an error in a change of 13% (15% among films), against a bar of 10% and 69% for predicting no change", "least_change_taken_as_resolved": "17%"}}}, "known_limit": "In the comparison with measurements, five of nine films with much La or Zr had a calculated κ of 1.6 to 1.8 times the measured one, though two of LaLuO₃ had a third too little. So a rise in κ that comes from adding either may not be real.", "atoms_in_the_cell": {"Ba": 6, "La": 25, "N": 25, "O": 32, "Si": 7, "Y": 8}, "density_g_per_cm3": 5.534, "youngs_modulus_gpa": 68.219, "mean_coordination": 5.609, "mean_bond_length_angstrom": 2.425, "formation_energy_ev_per_atom": -2.539, "bulk_modulus_gpa": 66.295, "shear_modulus_gpa": 25.675, "failures": [], "structure_from_the_learned_potential": {"cubic_cell_side_angstrom": 12.255, "positions_angstrom": {"Ba": [[0.466, 2.062, 5.598], [2.09, 12.237, 2.794], [4.716, 7.247, 0.66], [8.335, 8.89, 0.263], [8.855, 6.647, 9.779], [2.083, 11.484, 9.287]], "La": [[6.843, 11.9, 3.208], [10.198, 7.254, 3.144], [10.361, 3.253, 8.453], [10.517, 11.422, 2.44], [5.409, 9.618, 9.513], [8.133, 0.688, 11.654], [11.758, 5.881, 0.166], [0.063, 9.555, 12.125], [11.079, 11.88, 8.123], [5.459, 2.258, 5.497], [9.312, 2.977, 1.882], [8.154, 8.827, 6.408], [2.493, 8.258, 7.287], [11.908, 0.992, 11.626], [11.878, 5.677, 6.089], [12.247, 9.954, 5.361], [9.076, 1.962, 5.158], [7.686, 0.334, 7.903], [8.19, 5.288, 6.091], [4.977, 10.98, 6.281], [6.285, 4.154, 11.434], [2.112, 7.729, 3.132], [5.252, 6.174, 8.716], [6.497, 5.08, 2.952], [3.189, 4.225, 3.415]], "N": [[9.126, 11.843, 9.665], [1.425, 5.075, 1.641], [3.479, 9.58, 2.135], [7.558, 7.104, 4.557], [3.911, 6.436, 3.359], [5.896, 9.282, 3.958], [4.913, 4.495, 1.12], [9.966, 9.068, 10.228], [12.131, 11.91, 4.291], [10.992, 7.894, 1.17], [2.597, 9.729, 11.252], [1.084, 7.305, 11.216], [11.783, 11.207, 10.401], [0.891, 3.975, 7.895], [10.913, 4.96, 2.341], [3.44, 7.489, 9.561], [3.296, 8.997, 4.987], [6.976, 2.167, 9.588], [0.828, 4.363, 4.319], [9.877, 1.306, 7.23], [9.554, 7.154, 7.23], [10.238, 4.071, 6.325], [1.251, 3.585, 10.7], [9.053, 0.86, 2.888], [9.701, 11.156, 0.062]], "O": [[8.267, 3.892, 3.901], [5.12, 0.739, 7.397], [0.47, 7.072, 7.849], [7.35, 2.842, 6.88], [2.65, 2.094, 8.713], [10.993, 5.346, 10.085], [6.334, 6.407, 10.796], [0.053, 1.627, 9.125], [2.93, 2.22, 1.675], [7.324, 2.79, 0.686], [3.088, 2.738, 5.439], [4.456, 2.651, 11.332], [5.139, 3.669, 8.208], [10.278, 10.005, 6.73], [5.587, 4.717, 5.06], [3.744, 10.089, 7.978], [10.009, 2.083, 12.046], [8.519, 9.317, 3.115], [5.909, 12.237, 0.998], [12.103, 7.69, 4.432], [4.669, 11.733, 10.35], [0.235, 11.774, 1.076], [4.366, 11.425, 4.007], [5.755, 1.909, 3.314], [0.692, 9.958, 7.588], [7.148, 0.344, 5.395], [6.115, 7.605, 7.261], [7.524, 4.747, 8.58], [6.972, 7.421, 1.998], [5.834, 9.406, 11.781], [3.546, 6.078, 6.841], [6.769, 10.38, 7.715]], "Si": [[4.233, 9.759, 3.664], [7.185, 8.308, 3.39], [6.789, 3.302, 8.354], [1.23, 2.818, 9.18], [0.247, 4.727, 2.807], [10.06, 10.748, 10.637], [2.407, 8.184, 10.679]], "Y": [[4.383, 10.741, 0.206], [4.698, 1.483, 9.491], [5.145, 2.047, 1.288], [0.79, 5.666, 9.522], [2.734, 3.76, 0.134], [3.066, 3.944, 7.17], [11.094, 8.556, 8.27], [4.996, 7.032, 5.22]]}}, "structure_relaxed_by_dft": {"cubic_cell_side_angstrom": 12.21, "positions_angstrom": {"Ba": [[0.472, 2.048, 5.669], [2.099, 0.08, 2.847], [4.685, 7.278, 0.705], [8.351, 8.835, 0.255], [8.81, 6.648, 9.711], [2.106, 11.41, 9.24]], "La": [[6.825, 11.819, 3.17], [10.178, 7.224, 3.222], [10.263, 3.217, 8.461], [10.472, 11.368, 2.418], [5.37, 9.483, 9.531], [8.141, 0.703, 11.668], [11.674, 5.909, 0.197], [0.18, 9.572, 12.171], [11.083, 11.856, 8.096], [5.464, 2.204, 5.469], [9.283, 2.997, 1.907], [8.111, 8.8, 6.373], [2.442, 8.189, 7.202], [11.885, 1.015, 11.564], [11.832, 5.624, 6.127], [12.167, 9.947, 5.312], [9.119, 1.888, 5.136], [7.675, 0.293, 7.921], [8.135, 5.223, 6.045], [4.969, 10.873, 6.28], [6.225, 4.221, 11.353], [2.039, 7.667, 3.042], [5.206, 6.132, 8.617], [6.451, 5.012, 2.922], [3.171, 4.167, 3.413]], "N": [[9.179, 11.875, 9.677], [1.37, 5.038, 1.655], [3.379, 9.621, 2.102], [7.488, 7.078, 4.53], [3.852, 6.397, 3.301], [5.83, 9.242, 3.83], [4.869, 4.537, 1.055], [9.893, 9.051, 10.147], [12.061, 11.945, 4.322], [11.032, 7.946, 1.288], [2.737, 9.613, 11.133], [1.116, 7.247, 11.308], [11.806, 11.106, 10.393], [0.9, 3.985, 7.865], [10.828, 4.981, 2.414], [3.286, 7.266, 9.468], [3.268, 8.959, 4.94], [6.971, 2.146, 9.573], [0.816, 4.316, 4.344], [9.833, 1.27, 7.216], [9.512, 7.137, 7.161], [10.187, 4.019, 6.344], [1.255, 3.538, 10.656], [8.99, 0.826, 2.788], [9.699, 11.094, 0.081]], "O": [[8.203, 3.841, 3.936], [5.088, 0.682, 7.37], [0.432, 7.055, 7.862], [7.339, 2.797, 6.863], [2.638, 2.066, 8.638], [10.964, 5.4, 10.087], [6.269, 6.509, 10.674], [0.065, 1.615, 9.044], [2.94, 2.236, 1.628], [7.303, 2.939, 0.712], [3.081, 2.67, 5.409], [4.423, 2.677, 11.259], [5.132, 3.626, 8.159], [10.202, 10.0, 6.693], [5.523, 4.674, 5.039], [3.73, 9.962, 7.958], [10.003, 2.113, 12.032], [8.466, 9.315, 3.118], [5.93, 0.027, 0.965], [12.128, 7.636, 4.47], [4.651, 11.696, 10.328], [0.303, 11.783, 1.07], [4.353, 11.399, 4.013], [5.693, 1.972, 3.272], [0.688, 9.945, 7.504], [7.158, 0.289, 5.361], [6.028, 7.613, 7.203], [7.499, 4.721, 8.56], [6.99, 7.352, 1.955], [5.865, 9.426, 11.798], [3.507, 6.042, 6.725], [6.753, 10.314, 7.765]], "Si": [[4.164, 9.745, 3.619], [7.145, 8.269, 3.346], [6.779, 3.268, 8.332], [1.233, 2.813, 9.124], [0.216, 4.704, 2.843], [10.07, 10.711, 10.613], [2.419, 8.063, 10.649]], "Y": [[4.385, 10.754, 0.204], [4.679, 1.479, 9.45], [5.143, 2.078, 1.233], [0.838, 5.665, 9.521], [2.715, 3.798, 0.132], [3.075, 3.924, 7.106], [11.039, 8.547, 8.218], [4.943, 7.026, 5.143]]}}, "run_times": ["melt and quench on the learned potential PET-MAD-S 1.6 (with VASP's single points, to correct its pressure), 6 runs (96 to 103 atoms): 5,694 to 10,127 s each on 4 vCPUs (AMD EPYC, Intel Xeon).", "r²SCAN+rVV10 relaxation in VASP, 6 runs (96 to 103 atoms): 835 to 2,239 s each on 16 vCPUs (AMD EPYC, Intel Xeon).", "r²SCAN response to a field in VASP, 4 runs (96 to 100 atoms): 2,710 to 8,497 s each on 16 vCPUs (AMD EPYC, Intel Xeon).", "r²SCAN+rVV10 force constants in VASP, 4 runs (96 to 100 atoms): 939 to 2,131 s each on 16 vCPUs (AMD EPYC, Intel Xeon).", "r²SCAN+rVV10 elastic constants in VASP, 6 runs (96 to 103 atoms): 1,386 to 2,981 s each on 16 vCPUs (AMD EPYC, Intel Xeon).", "HSE06 levels in VASP, 4 runs (96 to 100 atoms): 448 to 602 s each on 16 vCPUs (AMD EPYC, Intel Xeon).", "r²SCAN optical spectrum in VASP, 4 runs (96 to 100 atoms): 1,304 to 3,119 s each on 16 vCPUs (AMD EPYC, Intel Xeon)."]}